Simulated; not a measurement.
{"formula": "NaNbO3", "space_group": "Pna2_1", "property": "lattice thermal conductivity", "of": {"temperature_K": 300}, "method": {"name": "the phonons' Boltzmann equation with three-phonon, four-phonon and isotope scattering, and wave-like tunnelling between branches, on forces from r²SCAN", "program": "The DFT code, phono3py 4.13 and FourPhonon 1.3, with our own scripts for the force constants", "known_error": "In our test of r²SCAN near 300 K on 7 crystals with such strongly damped phonons, it was typically a factor of 1.4 from the measured value, and mostly too low."}, "notes": ["The crystal is taken as perfectly ordered, and any mixing of its elements on one kind of site, as in a solid solution, would usually lower the conductivity, and greatly if their masses differ widely.", "The conductivity is a mean over directions, for the perfect lattice as it is at 0 K, whether or not that survives to this temperature.", "The force constants were fitted to the forces in 70 randomly displaced supercells, with Born charges found by perturbation theory with r²SCAN.", "The strongest bonds set the cubic forces' share, which says little of a loosely held atom.", "The carriers' medians are weighted by the heat that each mode carries, and that of the free path needn't be the product of the other two. These medians follow whichever modes still carry the heat, so more scattering can raise them.", "Branches are counted from the lowest at each wavevector.", "The phonons' mesh has 315 wavevectors, and a listed mode's share of the heat is that of all its equivalent wavevectors together. The modes nearest Γ also stand for the longer waves that the mesh misses, so their shares, and those of the lowest frequencies, depend on the mesh.", "Tunnelling between branches is in the conductivity, and is left out of the shares of the heat and of the medians.", "An element's sites are numbered in the order in which the structure lists them.", "Wavevectors q are in the reciprocal axes of the conventional cell.", "The remaining notes are on the crystal's structure and ground state.", "The gap in r²SCAN is typically 20 to 30% too narrow, by our tests."], "caution": "Some of these results are doubtful; see the notes after them.", "structure": {"cell": {"a": 5.516, "b": 5.442, "c": 7.889}, "sites": [["Na", "4a", 0.0254, 0.0064, 0], ["Nb", "4a", 0.0085, 0.4973, 0.2492], ["O", "4a", 0.0149, 0.4277, 0.4806], ["O", "4a", 0.2031, 0.7915, 0.2659], ["O", "4a", 0.224, 0.7837, 0.6927]], "relaxed_in": "r²SCAN", "starting_structure": "a calculated one from the Materials Project"}, "values": {"conductivity_W_per_m_K": 2.7, "conductivity_by_axis_W_per_m_K": {"a": 3.1, "b": 3.2, "c": 1.9}, "isotopically_pure_conductivity_W_per_m_K": 2.7, "conductivity_in_100_nm_grains_W_per_m_K": 2.6, "conductivity_by_axis_within_one_100_nm_grain_W_per_m_K": {"a": 2.9, "b": 2.9, "c": 1.8}, "frequency_below_which_heat_is_carried_in_100_nm_grains_cm-1": {"50%": 97, "90%": 359}, "percent_of_heat_by_the_lowest_three_branches_in_100_nm_grains": 53, "lattice_thermal_diffusivity_mm2_per_s": 0.99, "isochoric_heat_capacity_MJ_per_m3_K": 2.78, "heat_carriers": {"median_free_path_nm": 4.0, "median_speed_km_per_s": 2.9, "median_lifetime_ps": 1.5, "percent_of_heat_capacity_that_carries_half_the_heat": 2.7}, "frequency_below_which_heat_is_carried_cm-1": {"50%": 91, "90%": 340}, "percent_of_heat_by_frequency_cm-1": {"0 to 50": 21, "50 to 100": 37, "100 to 150": 14, "150 to 200": 7, "200 to 250": 5, "250 to 300": 4, "300 to 350": 2, "350 to 400": 3, "400 to 450": 2, "450 to 500": 0, "over 500": 5}, "percent_of_heat_by_branch": {"1": 21, "2": 22, "3": 15, "4": 4, "5": 3, "6": 2, "7 to 60": 33}, "modes_that_carry_the_most_heat": [{"branch": 2, "at": "q = (0, 1/9, 0)", "equivalent_wavevectors": 2, "frequency_cm-1": 29, "speed_km_per_s": 4.2, "lifetime_ps": 20, "percent_of_heat": 3.1}, {"branch": 1, "at": "q = (1/7, 0, 0)", "equivalent_wavevectors": 2, "frequency_cm-1": 35, "speed_km_per_s": 4.0, "lifetime_ps": 14, "percent_of_heat": 2.9}, {"branch": 3, "at": "q = (0, 1/9, 0)", "equivalent_wavevectors": 2, "frequency_cm-1": 45, "speed_km_per_s": 6.3, "lifetime_ps": 6.2, "percent_of_heat": 2.2}, {"branch": 3, "at": "q = (0, 0, 1/5)", "equivalent_wavevectors": 2, "frequency_cm-1": 59, "speed_km_per_s": 6.6, "lifetime_ps": 4.1, "percent_of_heat": 2.2}, {"branch": 2, "at": "q = (1/7, 1/9, 0)", "equivalent_wavevectors": 4, "frequency_cm-1": 44, "speed_km_per_s": 3.7, "lifetime_ps": 7.7, "percent_of_heat": 2.1}, {"branch": 3, "at": "q = (1/7, 0, 0)", "equivalent_wavevectors": 2, "frequency_cm-1": 61, "speed_km_per_s": 6.5, "lifetime_ps": 2.8, "percent_of_heat": 1.5}, {"branch": 1, "at": "q = (0, 0, 1/5)", "equivalent_wavevectors": 2, "frequency_cm-1": 33, "speed_km_per_s": 3.5, "lifetime_ps": 9.6, "percent_of_heat": 1.4}, {"branch": 2, "at": "q = (0, 0, 1/5)", "equivalent_wavevectors": 2, "frequency_cm-1": 33, "speed_km_per_s": 3.6, "lifetime_ps": 8.6, "percent_of_heat": 1.3}], "heat_capacity_weighted_anharmonic_linewidth_percent_of_frequency": 4.4, "cubic_forces_at_classical_thermal_displacements_percent_of_harmonic": 15, "four_phonon_percent_of_heat_carrying_phonons_scattering": 13, "tunnelling_percent_of_conductivity": 34}, "ground_state": {"method": "r²SCAN", "program": "dft", "energy_above_hull_meV_per_atom": 0, "magnetic_order": "none"}, "notes_on_the_results": {"notes": ["The conductivity would be 12% higher without four-phonon scattering, and 2% lower in the relaxation-time approximation.", "Our own correction for the longest sound waves, which phono3py's mesh samples poorly, gives 7% of the conductivity.", "The grains' walls are taken to scatter every phonon. The conductivity in grains includes 0.92 W/(m K) of tunnelling, which was calculated again with the walls' scattering added to the modes' widths. The values by axis within one grain include tunnelling.", "Tunnelling isn't calculated again for the mean values without four-phonon scattering and with one isotope of each element, but is held at 0.92 W/(m K).", "By the fitted force constants, the lowest optical mode at Γ is 78 cm⁻¹, with 77% of its kinetic energy on Nb and 21% on O (10% on O1); and the lowest mode of the waves that double the cell, at q = (0, 0, 1/2), is 66 cm⁻¹, moving the atoms mostly along b, with 77% of its kinetic energy on Nb, 12% on O and 11% on Na. A mode can be low because its atoms are heavy, so these shares needn't show which atom is held most loosely.", "At 300 K its phonons are strongly damped. Heat then also shifts their frequencies, which is left out, and can change the value by a third or more.", "A separate calculation of its harmonic spectrum, by frozen waves, found no imaginary mode at its own wavevectors."]}, "run_times": {"this_property": ["Drawing of randomly displaced supercells: 2 s on 4 vCPUs (AMD EPYC).", "r²SCAN single point, 68 runs: from 5 s (60 atoms, 2×2×2 k-mesh) to 39 s (100 atoms, 2×2×2 k-mesh) on 16 vCPUs, summing to 16 min.", "r²SCAN single point, 6 runs (60 atoms, 6 k-points): 14 to 15 s each on 4 vCPUs (AMD EPYC), summing to 86 s.", "r²SCAN DFPT permittivity and Born charges with their ground state (20 atoms, 72 k-points, further k-points of its own for the field's response): 1.9 min on 4 vCPUs (Intel Xeon 6975P-C).", "phono3py and FourPhonon, phonon Boltzmann transport with three-phonon scattering and randomly sampled four-phonon processes, after a fit of force constants to given forces (20 atoms, 315 three-phonon q-points): 7.2 min on 16 vCPUs (AMD EPYC).", "Together these used 6.3 vCPU-hours."]}}